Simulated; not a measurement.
{"formula": "YbPd", "space_group": "Pm-3m", "property": "surface energy and work function", "of": {"face": "(1 1 0)", "termination": "YbPd, with YbPd at 2.45 Å beneath it as cut"}, "method": {"name": "r²SCAN on a slab", "program": "dft", "known_error": "In our r²SCAN tests on four faces of Fe and Ni, work functions were 0.25 to 1.0 eV too low, and Fe's mean surface energy matched measurement; other magnets' are untested."}, "notes": ["The slab was started in the crystal's magnetic order, and no other was tried at the face.", "Its f electrons can settle in other orbitals than the crystal's, which isn't checked directly. In our tests that moved a metal's surface energy by about 0.1 J/m², and made an oxide's far too high.", "The surface stress is rough: in our test on one face of a metal, it went from 0.8 to 1.9 N/m with the mesh and the thickness.", "The moments are sizes, for each element's outermost atoms, however deep those lie. Each is within a sphere whose radius is about 0.4 of its atom's shortest bond, so a change in that bond at the face changes the value by that alone.", "The cut breaks 23.6 Yb–Pd (3.00 Å), 11.8 Pd–Pd (3.47 Å) and 11.8 Yb–Yb (3.47 Å) bonds per nm², for the two new faces together.", "The slab is bare and stoichiometric. A learned potential (PET-OMat) chose its cut and starting positions, from which r²SCAN relaxed it. A reconstruction may have been missed, and no other thickness was tried.", "The values leave out spin–orbit coupling.", "The remaining notes are on the crystal's structure and ground state.", "A real form can lie above another if it is made at high pressure or temperature. DFT can also misrank two forms, as r²SCAN puts rutile above anatase, and hcp Co above bcc.", "r²SCAN binds trivalent Yb too weakly, by about 0.6 eV for each Yb atom beyond its usual error, and divalent YbCl₂ by 0.4, in our tests against measurement. It also puts Yb's filled 4f levels too high, which narrows the gap of a compound of divalent Yb or closes it."], "caution": "Some of these results are doubtful; see the notes after them.", "values": {"surface_energy_J_per_m2": 0.96, "work_function_eV": 3.09, "tensile_surface_stress_averaged_over_directions_N_per_m": 1.0, "outer_atoms_move_out_from_slab_middle_A": {"Pd": -0.26, "Yb": 0.06}, "moment_within_spheres_of_topmost_atoms_μB": {"Yb": 0.22}, "their_moment_within_spheres_in_the_crystal_μB": {"Yb": 0.33}}, "structure": {"cell": {"a": 3.466}, "sites": [["Yb", "1a", 0, 0, 0], ["Pd", "1b", 0.5, 0.5, 0.5]], "relaxed_in": "r²SCAN", "starting_structure": "a measured one from the Crystallography Open Database", "slab": {"atoms": 12, "thickness_A": 14.7, "surface_cell": {"a": 3.46, "b": 4.9, "gamma": 90.0}}}, "ground_state": {"method": "r²SCAN", "program": "dft", "energy_above_hull_meV_per_atom": 16, "magnetic_order": "antiferromagnetic", "kind_of_order_is_decided_in_this_method": false}, "notes_on_the_results": {"notes": ["Those differ slightly, which adds to the error of any difference between the runs, and can by itself fail a check.", "The remaining notes are on the crystal's structure and ground state.", "The crystal lies 16 meV per atom above another structure of this formula, one built by analogy with a form of YPd, in space group Cmcm.", "The magnetic order is undecided, since the lowest states are too close to rank with confidence. DFT often gives a metal weak moments that the real one lacks, so this one's may not be real.", "Spin–orbit coupling takes the ground state's density of states at the Fermi level from 2.22 to 4.00 per eV per atom. So large a change may come from a sharp peak, and is then unreliable.", "Spin–orbit coupling takes the ground state's largest spin moment from 0.32 to 0.21 μB."]}, "run_times": {"this_property": ["The learned potential PET-OMat, first guess at the structure, which DFT may not use (4 atoms): 11 s on 4 vCPUs (AMD EPYC).", "The learned potential PET-OMat, screening and relaxations of candidate slabs, 3 runs (at most 96 atoms): from 21 s (1 face) to 58 s (7 faces) on 16 vCPUs (AMD EPYC), summing to 2.0 min.", "r²SCAN relaxation in a fixed cell, with its SCF unconverged, 3 runs (spin-polarised, cell with vacuum): from 6.6 min (12 atoms, 88 k-points) to 35 min (24 atoms, 40 k-points) on 16 vCPUs (AMD EPYC), summing to 63 min.", "r²SCAN relaxation in a fixed cell, 2 runs (12 atoms, spin-polarised, cell with vacuum, 4 steps): 4.6 min (64 k-points) and 24 min (88 k-points) on 16 vCPUs (AMD EPYC).", "r²SCAN relaxation in a fixed cell, 2 runs (24 atoms, 40 k-points, spin-polarised, cell with vacuum): 88 min (4 steps) and 99 min (5 steps) on 32 vCPUs (AMD EPYC).", "r²SCAN single point, with its SCF unconverged, 4 runs (spin-polarised, cell with vacuum): from 9.5 min (12 atoms, 192 k-points) to 59 min (24 atoms, 84 k-points) on 16 vCPUs (AMD EPYC), summing to 2.6 h.", "r²SCAN single point, 4 runs (spin-polarised, cell with vacuum): from 12 min (12 atoms, 192 k-points) to 2.2 h (24 atoms, 84 k-points) on 32 vCPUs, summing to 6.2 h.", "r²SCAN single point (12 atoms, 144 k-points, spin-polarised, cell with vacuum): 12 min on 16 vCPUs (AMD EPYC).", "r²SCAN single point, 3 runs (4 atoms, spin-polarised): from 31 s (2,736 k-points) to 93 s (2,772 k-points) on 4 vCPUs (AMD EPYC), summing to 3.3 min.", "r²SCAN single point (12 atoms, 144 k-points, spin-polarised, cell with vacuum): 36 s on 16 vCPUs (AMD EPYC).", "r²SCAN relaxation in a fixed cell, 2 runs (spin-polarised, cell with vacuum, 4 steps): 1.8 min (12 atoms, 64 k-points) and 3.6 min (24 atoms, 40 k-points) on 16 vCPUs (AMD EPYC).", "Together these used 370 vCPU-hours.", "These runs were for 6 cuts of its faces together."]}}